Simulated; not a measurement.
{"material": "ZrO2 with La on 12.5% of the cation sites and compensating vacancies on 3.12% of the O sites, with the dopants in quasi-random arrangement 2, stress-free", "series": ["ZrO2 with 4 La on cation sites and 2 anion vacancies, in a cell of 32 formula units, stress-free: the dopants' arrangement changes", "ZrO2 with 4 X on cation sites and 2 anion vacancies, in a cell of 32 formula units, with the dopants in quasi-random arrangement 2, stress-free: the element X changes", "ZrO2 with 2n La on cation sites and n anion vacancies, in a cell of 32 formula units, with the dopants in quasi-random arrangement 2, stress-free: the number n changes"], "method": "Plane-wave PAW DFT in our DFT code, with static nuclei, in a neutral periodic cell of 32 formula units, Zr28La4O62. Structures were searched with the learned potential PET-MAD, which also proposed the steps, and relaxed on r²SCAN+rVV10's forces at the k-point (¼, ¼, ¼). Values in r²SCAN, PBEsol and LDA are each relaxed again in that functional, on its own lattice, and HSE06's are single points on the r²SCAN+rVV10 structures. Energies, gaps and charges are taken on four k-points that include Γ, after a search for lower electronic states, which also tries spin in the main method, and in the others if the gap is narrow. A gap is between the last filled and the first empty level there, a defect's included. The smooth cutoff is centred at 570 eV, or 510 eV in HSE06. The cell's edges are free and its angles held. The polar phase's long axis is a, its polar and spacer layers alternate along b, and its polar axis is c. Space groups are those of the pure oxides. The starting state was tested for a plateau by relaxing its atoms further, towards 0.001 eV/Å, and then its cell if they moved, and any fall of over 0.5 meV per formula unit was kept. The reversed states and any minimum on a route weren't tested so. The cations are in one fixed quasi-random arrangement. Coordinations are Hoppe's effective ones, with their weighted bond lengths. The dopants' and vacancies' sites aren't searched again in the reversed state, so it can differ in energy. Uniform reversal is a climbing elastic band on which the rows of anions along c are held in step, as is the ions' net shift along a and b. The atoms are otherwise free. A barrier is its top over the starting state. That top wasn't tested for a second unstable direction, so a lower way may lie beside it. The polarisation is half the charge that a reversal moves along c, by Berry phases. Those phases, and the images' and the reversed state's energies, are at (¼, ¼, ¼). The steepest slope is the field along c at which the band's own path would run downhill throughout. Nothing is relaxed in a field, so it only estimates the intrinsic coercive field. Real films switch by nuclei and moving walls, at lower fields. The free path holds no atoms, and its barrier depends on the cell's size. It was searched with PET-MAD, on which its way between the saddles rests. The other methods have only the saddle that is highest in the main one.", "known_errors": ["The checks against measurements give mean differences, for r²SCAN+rVV10 unless another method is named. Our marks were set beforehand. A value's is in brackets, and changes between compositions or stresses have to be within 50% of their size, with 80% going the right way.", "The polarisation by the tetragonal route, against spontaneous ones inferred from Y-doped HfO2 films: 12% off on 3 values (mark 20%). This met our marks.", "That polarisation, against √3 times the remanent one of (111) HfO2 films with Ce, Y or Zr: 2.1 times as large on 5 values (mark 20%); the changes are 46% off; 2 of 2 go the right way. This missed our marks. A remanent value counts only the part of a film that is polar and switches.", "The steepest slope of a uniform reversal's energy against its polarisation, on the route where it's least, against the coercive fields along c of (111) HfO2 films with Ce, Y or Zr: 7.7 times as large on 5 values (mark 50%). This missed our marks. Films switch by nuclei and moving walls.", "Barriers have no measured values. Other dopants weren't checked, nor the effects of vacancies or strain.", "VASP's r²SCAN+rVV10 differs by 4% on 22 barriers (of 74 meV per formula unit on average).", "In undoped crystals, on 24 barriers (of 106 meV per formula unit on average), the differences from the RPA are 5% for r²SCAN+rVV10, 7% for r²SCAN, 5% for PBEsol, 9% for LDA and 12% for HSE06.", "The free path is searched twice, the second time harder, and the lower sound one is kept. ", "Our DFT code warns that the Berry phases' mesh is coarse, but 2×2×4 k-points changed 15 polarisations by 0.3% at most.", "Another quasi-random arrangement of the dopants changed 48 uniform barriers by 11% on average, and 37 meV per formula unit at most."], "doubts": ["Some of these results are doubtful; see the notes after them."], "starting_state": {"r²SCAN+rVV10": {"a_b_c_A": [5.307, 5.147, 5.173], "volume_per_cation_site_A3": 35.32, "by_element": {"La": {"coordination": 7.3, "bond_A": 2.433, "bader_charge_e": 2.16}, "Zr": {"coordination": 6.4, "bond_A": 2.139, "bader_charge_e": 2.67}, "O": {"coordination": 3.2, "bond_A": 2.151, "bader_charge_e": -1.35}}, "mean_anion_shifts_from_fluorite_A": {"tetragonal_along_a": 0.289, "polar_along_c": 0.234, "antipolar_along_c": 0.236}}, "gap_eV": {"r²SCAN+rVV10": 3.79, "HSE06": 4.87}}, "uniform_reversal": {"by the tetragonal structure": {"motion": "The threefold oxygens go back through their fluorite sites, and the same layers end polar.", "no_band_to_a_reversed_state": "In r²SCAN+rVV10 the reversed state relaxed to a structure nearer to the tetragonal phase. It ended 0.32 Å rms from the pure tetragonal phase, with 1 atom over 0.7 Å from its sites, and 19% of the way to the polar phase.", "r²SCAN+rVV10": {"tetragonal_minimum": "a distorted one, in which only 38% of the Hf and Zr that could have eight bonds keep them", "anions'_mean_travel_against_the_cations_A": 0.118, "effective_charge_of_an_anion_over_that_travel_e": -1.94, "images": {"charge_switched_uC_per_cm2": [0.0, 1.2, 3.4, 6.8, 10.0, 13.6, 16.8, 19.0, 20.1], "energy_meV_per_formula_unit": [0.0, 9.0, 30.8, 42.7, 34.9, 13.4, -14.8, -42.0, -54.5], "largest_force_left_eV_per_A": 0.07}}, "top": {"r²SCAN+rVV10": {"a_b_c_A": [5.272, 5.165, 5.186], "volume_per_cation_site_A3": 35.3, "by_element": {"La": {"coordination": 7.5, "bond_A": 2.439, "bader_charge_e": 2.15}, "Zr": {"coordination": 6.4, "bond_A": 2.14, "bader_charge_e": 2.68}, "O": {"coordination": 3.2, "bond_A": 2.155, "bader_charge_e": -1.35}}, "mean_anion_shifts_from_fluorite_A": {"tetragonal_along_a": 0.206, "polar_along_c": 0.182, "antipolar_along_c": 0.172}}, "gap_eV": {"r²SCAN+rVV10": 4.04, "HSE06": 5.13}}}, "with the layers changing roles": {"motion": "The spacer layers turn polar as the polar ones turn into spacers. Halfway is the Pbcn structure, or the tetragonal one where the antipolar shift vanishes.", "no_band_to_a_reversed_state": "In r²SCAN+rVV10 the reversed state relaxed to a structure nearer to the cubic phase. It ended 0.42 Å rms from the pure cubic phase, with 11 atoms over 0.7 Å from its sites, and 23% of the way to the polar phase."}, "across the cation planes": {"motion": "The threefold oxygens go on through a plane of cations, by the Pbcm structure. That moves charge the opposite way to the other two routes.", "barrier_meV_per_formula_unit": {"r²SCAN+rVV10": 168.6, "r²SCAN": 170.4, "PBEsol": 162.4, "HSE06": 181.1}, "polarisation_uC_per_cm2": {"r²SCAN+rVV10": 67.0, "r²SCAN": 67.7, "PBEsol": 67.7}, "steepest_slope_as_a_field_there_and_back_MV_per_cm": {"r²SCAN+rVV10": [20.5, 23.7], "r²SCAN": [18.9, 23.3], "PBEsol": [19.5, 23.1]}, "reversed_state's_energy_meV_per_formula_unit": {"r²SCAN+rVV10": 3.1, "r²SCAN": 3.0, "PBEsol": 4.1}, "r²SCAN+rVV10": {"anions'_mean_travel_against_the_cations_A": 0.753, "effective_charge_of_an_anion_over_that_travel_e": -2.02, "images": {"charge_switched_uC_per_cm2": [0.0, 4.3, 10.9, 22.2, 34.9, 48.3, 63.5, 80.1, 96.1, 108.4, 118.2, 127.3, 134.0], "energy_meV_per_formula_unit": [0.0, 7.0, 27.8, 77.0, 125.9, 158.6, 168.4, 159.8, 132.2, 94.3, 44.9, 10.9, 3.1], "largest_force_left_eV_per_A": 0.08}}, "top": {"r²SCAN+rVV10": {"a_b_c_A": [5.324, 5.11, 5.185], "volume_per_cation_site_A3": 35.26, "by_element": {"La": {"coordination": 7.0, "bond_A": 2.416, "bader_charge_e": 2.14}, "Zr": {"coordination": 6.0, "bond_A": 2.123, "bader_charge_e": 2.66}, "O": {"coordination": 3.0, "bond_A": 2.131, "bader_charge_e": -1.34}}, "mean_anion_shifts_from_fluorite_A": {"tetragonal_along_a": 0.288, "polar_along_c": 0.592, "antipolar_along_c": 0.594}}, "gap_eV": {"r²SCAN+rVV10": 3.68, "HSE06": 4.73}}}}, "r²SCAN+rVV10_structure_at_the_top_across_the_cation_planes": {"cell_A": [[10.647, 0.0, 0.0], [0.0, 10.219, 0.0], [0.0, 0.0, 10.369]], "fractional_positions": {"La": "0.0117 0.9924 0.9775; 0.9939 0.2534 0.2363; 0.2455 0.0045 0.7294; 0.2452 0.4989 0.2328", "Zr": "0.0135 0.0086 0.5028; 0.9877 0.2394 0.7285; 0.0063 0.5173 0.9660; 0.0109 0.5154 0.4681; 0.9870 0.7243 0.2168; 0.9739 0.7409 0.7272; 0.2465 0.0183 0.2337; 0.2564 0.2384 0.9884; 0.2660 0.2446 0.4760; 0.2236 0.5090 0.7178; 0.2593 0.7239 0.9792; 0.2550 0.7393 0.4654; 0.5062 0.0120 0.9775; 0.5224 0.0339 0.4587; 0.4775 0.2515 0.2218; 0.4877 0.2391 0.7199; 0.5170 0.5116 0.9995; 0.5158 0.5178 0.4667; 0.4898 0.7534 0.2233; 0.4958 0.7128 0.7343; 0.7449 0.0239 0.2280; 0.7372 0.0151 0.7372; 0.7591 0.2357 0.9795; 0.7703 0.2472 0.4820; 0.7361 0.5160 0.2325; 0.7332 0.5006 0.7156; 0.7613 0.7344 0.9631; 0.7613 0.7364 0.4879", "O": "0.1387 0.1299 0.1005; 0.1343 0.1114 0.3660; 0.1171 0.1625 0.5989; 0.1239 0.1664 0.8516; 0.0275 0.4699 0.2558; 0.1876 0.4264 0.4651; 0.0537 0.4218 0.7095; 0.1826 0.4186 0.9546; 0.1197 0.6421 0.0911; 0.1163 0.6722 0.3604; 0.1190 0.6471 0.6032; 0.1214 0.6428 0.8436; 0.1083 0.8833 0.1897; 0.1912 0.9095 0.5225; 0.0299 0.9252 0.7176; 0.2122 0.8963 0.9208; 0.3797 0.0979 0.1060; 0.3827 0.1146 0.3513; 0.3912 0.1156 0.5895; 0.3837 0.1395 0.8641; 0.2769 0.2852 0.2315; 0.4342 0.3451 0.4355; 0.3134 0.3368 0.6846; 0.4236 0.3440 0.0297; 0.3816 0.6196 0.1008; 0.3892 0.6249 0.3548; 0.3697 0.6323 0.5989; 0.3701 0.6084 0.8489; 0.3517 0.8633 0.3324; 0.4726 0.8981 0.7735; 0.4219 0.8462 0.0494; 0.6166 0.1461 0.1016; 0.6273 0.1597 0.3560; 0.6272 0.1391 0.6042; 0.6210 0.1475 0.8489; 0.5473 0.4414 0.2210; 0.6879 0.4274 0.4761; 0.5508 0.4217 0.7111; 0.6787 0.4118 0.9790; 0.6297 0.6557 0.0985; 0.6274 0.6561 0.3497; 0.6210 0.6426 0.5998; 0.6210 0.6310 0.8535; 0.5783 0.9264 0.2412; 0.6465 0.8949 0.4996; 0.6824 0.9176 0.9418; 0.8595 0.1133 0.1009; 0.8699 0.0891 0.3664; 0.8704 0.1013 0.6075; 0.8615 0.1146 0.8466; 0.7850 0.3327 0.2454; 0.9408 0.3311 0.4728; 0.8033 0.3247 0.6992; 0.9311 0.3371 0.9731; 0.8676 0.5990 0.1001; 0.8660 0.6213 0.3562; 0.8690 0.5994 0.6018; 0.8607 0.5819 0.8455; 0.8368 0.8516 0.2010; 0.9257 0.8344 0.5033; 0.7830 0.8192 0.7336; 0.9422 0.7848 0.9429"}}, "notes_on_the_results": {"doubts": ["The cell that is listed as the polar phase is strongly distorted, and lies 27% of the way to the antipolar phase. The other energies count from it.", "In LDA, the polar phase distorted past our own limits for counting it as that phase, or changed its variant. It ended 0.38 Å rms from the pure polar phase, with 8 atoms over 0.7 Å from its sites, and 41% of the way to the antipolar phase.", "On the route across the cation planes, in r²SCAN+rVV10, r²SCAN and PBEsol, an atom ends on another site than its own, as when it fills a vacancy. That hop is part of the route's energies and of the charge that it moves."]}, "run_times": ["tighter r²SCAN+rVV10 relaxations of the phases in our DFT code, 4 runs (94 atoms): 65 to 101 s each on 8 vCPUs (Intel Xeon).", "one route's r²SCAN+rVV10 relaxations and elastic bands in our DFT code, with starts and steps from PET-MAD, 3 runs (94 atoms): 563 to 1,776 s each on 8 vCPUs (Intel Xeon).", "a search for paths with PET-MAD, and its r²SCAN+rVV10 saddles in our DFT code, 2 runs (94 atoms): 822 to 1,348 s each on 16 vCPUs (AMD EPYC, Intel Xeon).", "r²SCAN+rVV10 single points in our DFT code, with a search for lower electronic states and Bader charges (94 atoms): 1,428 s on 8 vCPUs (Intel Xeon).", "the phases, bands and saddle relaxed again in r²SCAN, in our DFT code, with steps from PET-MAD (94 atoms): 1,128 s on 8 vCPUs (Intel Xeon).", "tighter r²SCAN relaxations of the phases in our DFT code (94 atoms): 317 s on 8 vCPUs (Intel Xeon).", "r²SCAN single points in our DFT code, with a search for lower electronic states (94 atoms): 512 s on 8 vCPUs (AMD EPYC).", "the phases, bands and saddle relaxed again in PBEsol, in our DFT code, with steps from PET-MAD (94 atoms): 630 s on 8 vCPUs (Intel Xeon).", "tighter PBEsol relaxations of the phases in our DFT code (94 atoms): 2,136 s on 8 vCPUs (Intel Xeon).", "PBEsol single points in our DFT code, with a search for lower electronic states (94 atoms): 128 s on 8 vCPUs (Intel Xeon).", "the phases, bands and saddle relaxed again in LDA, in our DFT code, with steps from PET-MAD (94 atoms): 496 s on 8 vCPUs (Intel Xeon).", "tighter LDA relaxations of the phases in our DFT code (94 atoms): 150 s on 8 vCPUs (Intel Xeon).", "LDA single points in our DFT code, with a search for lower electronic states (94 atoms): 57 s on 8 vCPUs (AMD EPYC).", "HSE06 single points in our DFT code, with a search for lower electronic states (94 atoms): 2,803 s on 16 vCPUs (Intel Xeon).", "r²SCAN+rVV10 single points in our DFT code, with a search for lower electronic states and Berry phases (94 atoms): 1,003 s on 8 vCPUs (AMD EPYC).", "r²SCAN single points in our DFT code, with a search for lower electronic states and Berry phases (94 atoms): 645 s on 8 vCPUs (AMD EPYC).", "PBEsol single points in our DFT code, with a search for lower electronic states and Berry phases (94 atoms): 96 s on 8 vCPUs (AMD EPYC)."]}